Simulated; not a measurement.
{"material": "amorphous Si₆₁Al₂₄Ca₁₅ oxynitride with 16% N", "nominal_atomic_percent": {"Al": 9.22, "Ca": 5.77, "N": 9.85, "O": 51.72, "Si": 23.44}, "how_its_cells_were_made": "The learned potential PET-MAD-S 1.6 cooled 6 melts of about 101 atoms (starting temperature 4000 to 4400 K) at 89 to 97 K/ps, with its pressure corrected to DFT's, to 45% of their starting temperature, and then to 300 K in a few ps. VASP, in r²SCAN+rVV10 without spin, then relaxed each glass's atoms and volume at 0 K. Springs kept the hot anions from pairing. So fast a quench leaves more disorder than a real glass has, and the composition may really crystallise or unmix.", "cell": "Number 5 of 6. One cell's values scatter about the glass's.", "atoms_in_the_cell": {"Al": 8, "Ca": 6, "N": 10, "O": 51, "Si": 24}, "structure": {"method": "A learned potential's quench, last relaxed in r²SCAN+rVV10 by our DFT code.", "cubic_cell_side_angstrom": 10.643, "positions_angstrom": {"Al": [[6.52, 0.33, 2.73], [3.52, 3.87, 1.67], [7.79, 7.01, 9.72], [1.72, 3.61, 5.99], [4.64, 3.27, 9.72], [8.83, 9.1, 3.54], [4.06, 4.93, 7.17], [0.59, 3.62, 3.05]], "Ca": [[8.79, 5.85, 3.65], [2.02, 0.72, 3.67], [7.28, 0.98, 5.88], [4.13, 6.33, 10.32], [1.16, 9.56, 10.24], [8.51, 9.09, 7.54]], "N": [[9.39, 1.72, 5.55], [7.25, 8.82, 10.15], [7.58, 6.79, 7.79], [9.42, 6.7, 10.55], [2.5, 0.19, 1.11], [6.13, 2.25, 9.14], [7.94, 0.83, 0.16], [1.18, 1.74, 9.91], [8.25, 4.53, 5.93], [1.17, 7.59, 1.07]], "O": [[1.69, 8.06, 6.87], [7.72, 0.5, 8.02], [1.55, 2.33, 7.22], [10.12, 6.63, 6.61], [9.72, 9.28, 0.54], [9.16, 2.41, 9.17], [6.08, 5.48, 4.73], [5.32, 7.75, 8.85], [6.67, 5.94, 10.48], [5.24, 0.29, 1.59], [3.67, 1.82, 8.73], [5.06, 1.23, 6.66], [3.63, 3.5, 6.03], [5.8, 4.35, 7.16], [10.22, 10.44, 3.52], [8.84, 9.75, 5.38], [5.14, 4.25, 0.6], [6.29, 10.26, 4.32], [10.55, 9.4, 8.24], [0.57, 5.34, 2.67], [1.79, 2.81, 1.88], [9.9, 2.33, 1.13], [2.16, 10.49, 8.09], [3.6, 9.13, 2.68], [4.4, 4.17, 3.14], [3.59, 2.6, 0.4], [7.72, 3.49, 0.61], [5.17, 10.31, 8.83], [3.87, 4.62, 8.91], [1.49, 2.9, 4.37], [6.32, 8.69, 6.51], [4.72, 8.12, 4.68], [9.57, 3.69, 3.71], [2.17, 5.4, 6.66], [7.53, 1.76, 2.67], [6.11, 2.87, 5.08], [9.51, 7.72, 2.6], [0.23, 4.25, 10.31], [4.68, 6.55, 6.81], [2.5, 6.92, 3.45], [2.77, 5.41, 1.25], [4.93, 6.73, 2.56], [9.31, 5.02, 8.51], [7.47, 7.94, 4.18], [4.4, 8.9, 0.22], [7.76, 9.76, 2.16], [0.05, 4.16, 6.1], [6.88, 5.11, 2.38], [0.94, 6.35, 8.79], [3.98, 1.39, 4.28], [0.79, 10.38, 5.81]], "Si": [[10.39, 2.7, 10.2], [8.27, 2.09, 1.29], [1.1, 9.56, 7.2], [2.07, 1.48, 8.4], [10.35, 5.62, 9.61], [6.22, 8.71, 4.85], [9.54, 3.37, 5.34], [10.15, 7.72, 1.09], [5.48, 5.34, 3.24], [5.14, 1.18, 8.28], [3.89, 7.71, 3.37], [1.7, 6.35, 2.08], [8.8, 5.7, 7.13], [1.08, 6.54, 7.15], [7.73, 1.56, 9.22], [5.61, 9.08, 9.74], [10.0, 0.26, 5.08], [6.69, 4.68, 0.81], [4.56, 2.28, 5.43], [8.16, 9.84, 0.55], [5.95, 7.3, 7.38], [6.56, 4.3, 5.79], [3.94, 10.03, 1.38], [2.22, 1.76, 0.66]]}}, "density": {"method": "The volume that VASP's r²SCAN+rVV10 gave after the learned potential's quench.", "known_error": "It was 4% from the measured density (root mean square) in 45 oxide glasses and dense films.", "g_per_cm3": 2.87}, "thermal_conductivity": {"method": "Calculated by the harmonic theory of Allen and Feldman, in r²SCAN+rVV10 without spin, by our plane-wave PAW DFT code. That relaxed the cell's atoms again at its volume, to 0.003 eV/Å, and found its force constants by perturbation theory, at 500 eV and Γ. They were interpolated to 4×4×4 wavevectors, with the long-ranged forces of the Born charges. A mode's diffusivity sums its couplings to the others by the heat flux, and we gave that sum's delta function a Gaussian's standard deviation of 1.5 meV, which is four spacings of the lower half of the modes. The modes have Bose–Einstein statistics, and the structure is frozen at every temperature. Anharmonicity, the long free paths of sound waves, any electrons' heat and a film's interfaces are left out.", "known_error": "It usually reads low, and it failed its check on films. For about 55 bulk oxide glasses at room temperature, it gave a median 0.8 of the measured value, and 0.65 to 1.1 for eight in ten. About a quarter of those were measured as diffusivities, which we multiplied by our own heat capacities. For 19 oxide and nitride films the median was 0.8 too, but that range was 0.5 to 1.6, and it predicted the changes between one laboratory's films no better than assuming none. In–Zn and In–Ga–Zn oxides read 0.45 to 0.75, and no oxide of Hf or Zr could be checked. Other temperatures are nearly unchecked, and the cold values can be much lower still, as Si₃N₄'s was at 100 K.", "at_300_k_w_per_m_k": 1.04, "along_x_y_and_z_at_300_k_w_per_m_k": [1.01, 1.15, 0.971], "by_temperature_w_per_m_k": {"100 K": 0.453, "150 K": 0.677, "200 K": 0.838, "250 K": 0.956, "300 K": 1.04, "400 K": 1.16, "500 K": 1.23, "600 K": 1.28}}, "dielectric_response": {"method": "Perturbation theory in r²SCAN+rVV10 by our DFT code, on a shifted 2×2×2 mesh, with the ions' part from the harmonic modes at Γ. One soft mode can dominate that part in a cell.", "known_error": "These weren't themselves checked against measurements. In 356 oxide cells both constants were a median 2% above those of a method in VASP, whose static constant erred by about 25% against measured oxides. That one was 1.6 to 1.8 times too high for five of nine films with much La or Zr, and only 0.4 to 0.6 of the four highest measured constants, those of Nb₂O₅, SrTa₂O₆, LaLuO₃ and a bismuth borate.", "electronic_dielectric_constant": 2.82, "static_dielectric_constant": 6.89, "mean_born_charges_e": {"Al": 2.82, "Ca": 2.38, "N": -2.13, "O": -1.8, "Si": 3.17}}, "run_times": ["r²SCAN+rVV10 relaxation, perturbation theory with a field and Allen–Feldman sums in our DFT code (99 atoms): 386 s on 16 vCPUs (AMD EPYC)."]}